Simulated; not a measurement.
{"formula": "Pd2Pt", "space_group": "I4/mmm", "property": "magnetic ordering temperature, exchange couplings and magnons", "method": {"name": "r²SCAN linear response, with a classical Monte Carlo", "program": "The DFT code and UppASD 6.0.2"}, "notes": ["The spins are turned slightly, with all the electrons free to relax, and the energy is mapped on E = −Σ J e·e over pairs of unit vectors, so a positive J favours parallel spins.", "The Curie–Weiss temperature is much rougher than an ordering temperature, and can have the wrong sign where couplings compete.", "A coupling's neighbours are the number of such pairs that an atom of its first site has, on average.", "The values leave out spin–orbit coupling.", "The remaining notes are on the crystal's structure and ground state.", "The magnetic orders were compared without spin–orbit coupling, which is strong on Pt, and can change which is lowest."], "caution": "Some of these results are doubtful; see the notes after them.", "values": {"curie_temperature_K": 274, "mean_field_temperature_K": 344, "curie_weiss_temperature_K": 344, "model_keeps_the_order": true, "magnon_bandwidth_meV": 722, "mean_spins_with_what_they_induce_μB": {"Pd": 0.37, "Pt": 0.33}, "chief_couplings": [{"pair": "Pt–Pt", "distance_Å": 2.76, "neighbours": 4, "J_meV": 3.63}, {"pair": "Pt–Pt", "distance_Å": 3.91, "neighbours": 4, "J_meV": -0.22}, {"pair": "Pd–Pd", "distance_Å": 2.77, "neighbours": 4, "J_meV": 7.77}, {"pair": "Pd–Pd", "distance_Å": 2.77, "neighbours": 4, "J_meV": 5.02}, {"pair": "Pd–Pd", "distance_Å": 3.91, "neighbours": 4, "J_meV": 0.42}, {"pair": "Pd–Pd", "distance_Å": 4.82, "neighbours": 4, "J_meV": -1.1}, {"pair": "Pd–Pd", "distance_Å": 5.53, "neighbours": 4, "J_meV": 1.92}, {"pair": "Pd–Pd", "distance_Å": 5.55, "neighbours": 4, "J_meV": 2.74}, {"pair": "Pd–Pt", "distance_Å": 2.78, "neighbours": 4, "J_meV": 7.88}, {"pair": "Pd–Pt", "distance_Å": 3.95, "neighbours": 1, "J_meV": 0.74}, {"pair": "Pd–Pt", "distance_Å": 5.55, "neighbours": 4, "J_meV": 1.4}]}, "structure": {"cell": {"a": 2.763, "c": 11.838}, "sites": [["Pd", "4e", 0, 0, 0.3333], ["Pt", "2a", 0, 0, 0]], "relaxed_in": "r²SCAN", "starting_structure": "a calculated one from the Alexandria database"}, "ground_state": {"method": "r²SCAN", "program": "dft", "energy_above_hull_meV_per_atom": 12, "magnetic_order": "ferromagnetic"}, "notes_on_the_results": {"notes": ["In this calculation it is a metal.", "All of one atom's couplings add up to: Pd +94.0, Pt +77.1 meV. The model fades them out between 12 and 24 Å, and each sum is of the faded ones, though the chief couplings are given whole.", "In the model this order is stable against every small turn, so no spiral, canting or other order lies lower.", "Moments this small change their size as they turn, which the model leaves out, so the temperatures may be wrong by a factor of two or more. Couplings that oppose this order cancel 32% of those that favour it. The Monte Carlo's figure is sensitive to errors in that share.", "The magnons are from linear spin-wave theory without anisotropy, and the stiffness D of ħω = Dq² is 465 meV Å². That is an exchange stiffness A of 4.4 pJ/m. But the long waves depend too much on distant couplings for that to be given as a value. The higher magnons would be broadened by the electrons' spin flips. The model holds these small moments at a fixed size, so its magnons may be far off.", "The response is on a k-mesh of 1,944 points, with a smearing of 0.1 eV.", "A metal's distant couplings converge slowly. In our test on 142 metals of up to 16 atoms, by the force theorem, a k-mesh 1.5 times as fine, with the couplings faded out by 36 Å, changed the mean-field temperature by a median 1%. It changed those stiffnesses and magnon speeds that we would give as values by a median 3%, and one in ten by over 14%, and it reversed the order's stability against small turns in 9 of the metals.", "The remaining notes are on the crystal's structure and ground state.", "DFT often gives a metal weak moments that the real one lacks, so this one's may not be real.", "Spin–orbit coupling takes the ground state's largest spin moment from 0.43 to 0.27 μB."]}, "run_times": {"this_property": ["r²SCAN single point (3 atoms, 400 k-points, spin-polarised, light settings): 6 s on 4 vCPUs (AMD EPYC).", "r²SCAN single point with exchange couplings (3 atoms, 1,944 k-points, spin-polarised): 14 min on 4 vCPUs (Intel Xeon).", "UppASD, classical Heisenberg Monte Carlo temperature scan with the model's ground state and spin waves (3 spins and 5,802 couplings per cell, supercells of some thousands of spins): 12 min on 4 vCPUs (Intel Xeon).", "Together these used 1.8 vCPU-hours."]}}